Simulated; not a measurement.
{"material": "amorphous Si₄₇Mg₃₁Y₂₂ oxide", "family": "silicate, aluminate and oxynitride glasses", "design": {"Al": 0, "Mg": 31, "Sr": 0, "La": 0, "Y": 22, "Sc": 0, "Ta": 0, "Ti": 0, "nitrogen": 0}, "nominal_atomic_percent": {"Si": 18.22, "Mg": 12.02, "Y": 8.53, "O": 61.24}, "method": "A learned potential (a NEP fitted to r²SCAN) cooled 16 melts of about 399 atoms from 3838 K at 7 K/ps in LAMMPS. Anions were kept from pairing in the melts, and any percentage of N in the name is of the anions. The densities and neighbours are the potential's, at 300 K, over the 16 that stayed amorphous. The mean coordination counts the anions around a cation, which lie within 2.7 Å of Mg, 2.1 Å of Si and 3 Å of Y. The neighbours are counted in the same way. The rest are means over small cells, which the potential quenched faster. r²SCAN in the DFT code relaxed the atoms without spin, in a cell whose volume the potential had set, and HSE06 was run on the result. A gap lies between a cell's highest filled and lowest empty levels at Γ, so tail and defect states count. The formation energy is from the elements' crystals and O₂ and N₂ molecules, with no correction. The quench is many orders of magnitude faster than any real melt's, and the glass has no hydrogen or pores, so a deposited film may be denser or lighter. This composition may crystallise or unmix when it is really melted.", "check_against_measurements": {"summary": "This method's density was compared with 56 measurements on bulk silicate, aluminate and oxynitride glasses, of which 23 were new after the potential's last refit. It was 4% low on average and 11% low at worst, in the only glass with Ta, and a change between two glasses was off by 3.7% (root mean square). Only one glass had Ti, and every one with nitrogen also had Mg, Sr, Sc, Y or La. The number density is the same quantity over the known mean mass, so it has the same errors. No deposited film was compared, and nor was any gap, formation energy or coordination number.", "properties": {"density": {"bar": "met", "least_change_taken_as_resolved": "8%"}, "number density": {"bar": "met", "least_change_taken_as_resolved": "8%"}}}, "density_g_per_cm3": {"mean": 3.264, "standard_error": 0.01}, "atoms_per_nm3": {"mean": 77.364, "standard_error": 0.23}, "mean_coordination": {"mean": 4.853, "standard_error": 0.009}, "formation_energy_ev_per_atom": {"mean": -3.14, "standard_error": 0.012}, "r2scan_gap_ev": {"mean": 4.523, "standard_error": 0.06}, "hse06_gap_ev": {"mean": 5.622, "standard_error": 0.06}, "each_glass_density_g_per_cm3": [3.27, 3.19, 3.255, 3.275, 3.283, 3.282, 3.216, 3.298, 3.209, 3.262, 3.262, 3.287, 3.293, 3.299, 3.331, 3.209], "neighbours": {"Mg": {"O": {"number": 4.876, "distance_angstrom": 2.087}}, "Si": {"O": {"number": 4.001, "distance_angstrom": 1.635}}, "Y": {"O": {"number": 6.645, "distance_angstrom": 2.375}}}, "small_cells": {"asked": 6, "relaxed": 6, "with_hse06": 6, "whose_relaxation_ended_early": 0, "with_crystalline_order": 0}, "run_times": ["a learned potential's quench at 7 K/ps in LAMMPS, 4 melts to a run, 4 runs (400 atoms): 3,030 to 3,081 s each on 4 vCPUs (AMD EPYC).", "a learned potential's quench of 6 small cells in LAMMPS (80 atoms): 273 s on 4 vCPUs (AMD EPYC).", "r²SCAN relaxation, 6 runs (80 atoms): 16 to 39 s each on 16 vCPUs (AMD EPYC, Intel Xeon).", "r²SCAN single point, 6 runs (80 atoms): 5 to 9 s each on 16 vCPUs (AMD EPYC).", "HSE06 single point, 6 runs (80 atoms): 11 to 26 s each on 16 vCPUs (AMD EPYC, Intel Xeon)."]}